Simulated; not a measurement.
{"formula": "InP", "space_group": "F-43m", "property": "the electronic and static permittivities, Born charges and optical vibrations at Γ", "method": {"name": "the dielectric response, starting from the crystal as relaxed in r²SCAN0", "program": "our DFT code", "run_in": "r²SCAN0", "by_quantity": ["birefringence: r²SCAN0, of the electrons alone, at long wavelengths; in size", "refractive index: r²SCAN0, of the electrons alone, at long wavelengths"], "in_general": "Perturbation theory gives the electronic permittivity and, except in most magnets, the Born charges. Where it can't take the ground state's functional, another stands in. Harmonic vibrations give the ions' part. Against measurements, r²SCAN's electronic permittivity was typically 5% off (HSE06's 2%), at worst 31% high or 66% low, and the top frequency 3%. Across 120 crystals, r²SCAN's static permittivity was typically 4% off below 20, and 21% above. Our DFT code gives the electrons' response and force constants. A repeat uses VASP. Our own scripts take slopes where runs give only forces or Berry phases, impose symmetry and sum rules, find the modes, and apply Gonze and Lee's formulas.", "caveats": ["Our DFT code calculated the response to a field and the vibrations at Γ by perturbation theory in r²SCAN0, for the relaxed crystal. The field's k-mesh was a little too coarse. So the response is corrected by two thirds of the change that r²SCAN shows from that mesh to a converged one, since HSE06's electronic permittivity changed by about that share in our tests."]}, "structure": {"cell": {"a": 5.874}, "sites": [["In", "4a", 0, 0, 0], ["P", "4c", 0.25, 0.25, 0.25]], "relaxed_in": "r²SCAN0", "starting_structure": "a measured one from the Crystallography Open Database"}, "values": {"electronic_permittivity": 8.47, "static_permittivity": 11.3, "refractive_index": 2.91, "birefringence": 0, "lowest_optical_vibration_at_Γ_in_cm⁻¹": 307, "highest_vibration_at_Γ_without_the_longitudinal_shift_in_cm⁻¹": 307, "highest_vibration_at_Γ_with_the_longitudinal_shift_in_cm⁻¹": 354}, "notes_on_the_results": {"notes": ["Our DFT code calculated the response to a field and the vibrations at Γ by perturbation theory in r²SCAN0, for the relaxed crystal. The field's k-mesh was a little too coarse. So the response is corrected by two thirds of the change that r²SCAN shows from that mesh to a converged one, since HSE06's electronic permittivity changed by about that share in our tests. Uncorrected, its mean is 8.34.", "Electronic permittivity ε∞, with the ions held: 8.47. Well below the gap and above the vibrations, the mean gives a refractive index of 2.910.", "Born charges in e, as means over directions: In +2.58, P −2.58.", "Static permittivity, with the ions free and the cell held: 11.3. The ions' part comes from the vibration at 307 cm⁻¹, whose kinetic energy is 79% P and 21% In.", "Optical vibrations at Γ, without the longitudinal shift, in cm⁻¹: 307* (×3). Those marked * are infrared-active. With the field that a long polar wave brings, the highest frequency in any direction is 354 cm⁻¹."]}, "run_times": {"this_calculation": ["Our DFT code, r²SCAN0 DFPT Γ-point phonons with their ground state (2 atoms, 432 k-points): 64 s on 16 vCPUs (AMD EPYC).", "Our DFT code, r²SCAN0 single point (2 atoms, 6×6×6 k-mesh): 9 s on 16 vCPUs (Intel Xeon).", "Our DFT code, r²SCAN0 DFPT permittivity and Born charges with their ground state, 2 runs (2 atoms): 16 s (6×6×6 k-mesh) and 48 s (9×9×9 k-mesh) on 16 vCPUs (Intel Xeon).", "Our DFT code, r²SCAN DFPT permittivity and Born charges with their ground state, 2 runs (2 atoms): 9 s (9×9×9 k-mesh) and 46 s (432 k-points, 1,536-point non-uniform k-mesh for the field's response in a reduced basis) on 4 vCPUs (AMD EPYC).", "Together these used 40 vCPU-minutes."]}}